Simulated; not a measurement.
{"series": "Permittivity and gap: perovskite SrMO₃ with 1 In for M and 1 Ta for M in 8 formula units, in the lowest arrangement found, stress-free", "what_changes": "M", "about": "These values are gathered from the members' own records, and the series may have further members that aren't given here. A pair of members is compared in the methods that have both. The methods disagree on it if two put it in opposite orders, each by more than any stated margin, and it's otherwise too close to tell if one is within that margin. Signs are counted likewise. A percentage is null where the mean size is within the margin. Agreement between methods doesn't show that they're right.", "quantities": [{"quantity": "1000 over the mean static permittivity", "methods_and_checks": [{"for": ["Hf", "Zr"], "about": "DFT in VASP at 0 K, in small ordered cells, from structures that the learned potential PET-MAD proposed. Each functional has its own relaxations. A ferroelectric cell's permittivity is that of one frozen domain. So a dopant or strain that makes it more polar can lower it here, and yet raise it at room temperature, by bringing the Curie point nearer. No such permittivity has a check against measurements. Of the checks against measurements that bear on such cells, r²SCAN+rVV10 passed 2 and missed 1, as the members' records say. It missed the check of changes with doping and alloying. A doped cell is one arrangement in one shape of cell, either of which can decide the sign of a change."}, {"for": ["Ti"], "about": "DFT in VASP at 0 K, in small ordered cells, from structures that the learned potential PET-MAD proposed. Each functional has its own relaxations. A ferroelectric cell's permittivity is that of one frozen domain. So a dopant or strain that makes it more polar can lower it here, and yet raise it at room temperature, by bringing the Curie point nearer. No such permittivity has a check against measurements. Of the checks against measurements that bear on such cells, r²SCAN+rVV10 passed 2 and missed 3, as the members' records say. It missed the check of changes with doping and alloying. A doped cell is one arrangement in one shape of cell, either of which can decide the sign of a change. Undoped SrTiO₃ is slightly ferroelectric here in r²SCAN+rVV10 and PBEsol, but not in the LDA, so a change that undoes this can raise its permittivity. The real crystal isn't polar even when cold, because of its ions' quantum motion, which is left out here."}], "members": [{"member": "Hf", "note": "As the cell repeats, its added Ta and In atoms form endless rows of sites under 4 Å apart.", "r²SCAN+rVV10": 34.7, "PBEsol": 31.7, "LDA": 34.7}, {"member": "Ti", "note": "As the cell repeats, its added Ta and In atoms form endless rows of sites under 4 Å apart. Its own record lists a doubt.", "r²SCAN+rVV10": 5.8, "PBEsol": 6.4}, {"member": "Zr", "note": "As the cell repeats, its added Ta and In atoms form endless rows of sites under 4 Å apart.", "r²SCAN+rVV10": 28.9, "PBEsol": 26.6, "LDA": 30.3}]}, {"quantity": "the permittivity between fields of ±1 MV/cm along the most polarisable axis", "methods_and_checks": [{"for": ["Hf", "Zr"], "about": "DFT in VASP at 0 K, in small ordered cells, from structures that the learned potential PET-MAD proposed. Each functional has its own relaxations. For such cells it has no check against measurements. A doped cell is one arrangement in one shape of cell, either of which can decide the sign of a change."}, {"for": ["Ti"], "about": "DFT in VASP at 0 K, in small ordered cells, from structures that the learned potential PET-MAD proposed. Each functional has its own relaxations. Of the checks against measurements that bear on such cells, r²SCAN+rVV10 passed none and missed 1, as the members' records say. A doped cell is one arrangement in one shape of cell, either of which can decide the sign of a change."}], "members": [{"member": "Hf", "note": "As the cell repeats, its added Ta and In atoms form endless rows of sites under 4 Å apart.", "r²SCAN+rVV10": 30.4, "PBEsol": 34.0, "LDA": 31.1}, {"member": "Ti", "note": "As the cell repeats, its added Ta and In atoms form endless rows of sites under 4 Å apart. The field switches it in r²SCAN+rVV10 and PBEsol. Its own record lists a doubt.", "r²SCAN+rVV10": 163.0, "PBEsol": 182.0}, {"member": "Zr", "note": "As the cell repeats, its added Ta and In atoms form endless rows of sites under 4 Å apart.", "r²SCAN+rVV10": 36.8, "PBEsol": 41.1, "LDA": 35.8}]}, {"quantity": "the gap, in eV", "methods_and_checks": ["DFT in VASP at 0 K, in small ordered cells, from structures that the learned potential PET-MAD proposed. Each functional has its own relaxations, but for the hybrids and any G₀W₀, which are on the r²SCAN+rVV10 structures. Of the checks against measurements that bear on such cells, HSE06 passed 1 and missed none, as the members' records say. A doped cell is one arrangement in one shape of cell, either of which can decide the sign of a change."], "members": [{"member": "Hf", "note": "As the cell repeats, its added Ta and In atoms form endless rows of sites under 4 Å apart.", "r²SCAN+rVV10": 3.78, "PBEsol": 3.31, "LDA": 3.23, "HSE06": 4.82, "dielectric-dependent hybrid": 5.35}, {"member": "Ti", "note": "As the cell repeats, its added Ta and In atoms form endless rows of sites under 4 Å apart. Its own record lists a doubt.", "r²SCAN+rVV10": 2.37, "PBEsol": 2.03, "LDA": 1.92, "HSE06": 3.5, "dielectric-dependent hybrid": 3.6}, {"member": "Zr", "note": "As the cell repeats, its added Ta and In atoms form endless rows of sites under 4 Å apart.", "r²SCAN+rVV10": 3.62, "PBEsol": 3.14, "LDA": 3.09, "HSE06": 4.65, "dielectric-dependent hybrid": 5.09}], "agreement": {"margin": 0.02, "all methods": {"on_each_member's_sign": {"agree": 3, "disagree": 0}, "on_each_pair's_order": {"agree": 3, "disagree": 0}}, "PBEsol against r²SCAN+rVV10": {"on_each_member's_sign": {"agree": 3, "disagree": 0}, "on_each_pair's_order": {"agree": 3, "disagree": 0}, "mean_difference": -0.43, "mean_absolute_difference_as_percent_of_the_mean_size": 13.2, "mean_absolute_difference_in_changes_between_members_as_percent_of_their_mean_size": 9.9}, "LDA against r²SCAN+rVV10": {"on_each_member's_sign": {"agree": 3, "disagree": 0}, "on_each_pair's_order": {"agree": 3, "disagree": 0}, "mean_difference": -0.51, "mean_absolute_difference_as_percent_of_the_mean_size": 15.7, "mean_absolute_difference_in_changes_between_members_as_percent_of_their_mean_size": 7.1}, "HSE06 against r²SCAN+rVV10": {"on_each_member's_sign": {"agree": 3, "disagree": 0}, "on_each_pair's_order": {"agree": 3, "disagree": 0}, "mean_difference": 1.07, "mean_absolute_difference_as_percent_of_the_mean_size": 32.8, "mean_absolute_difference_in_changes_between_members_as_percent_of_their_mean_size": 7.1}, "dielectric-dependent hybrid against r²SCAN+rVV10": {"on_each_member's_sign": {"agree": 3, "disagree": 0}, "on_each_pair's_order": {"agree": 3, "disagree": 0}, "mean_difference": 1.42, "mean_absolute_difference_as_percent_of_the_mean_size": 43.7, "mean_absolute_difference_in_changes_between_members_as_percent_of_their_mean_size": 24.1}}}]}